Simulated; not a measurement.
{"formula": "Cs2TlVSe4", "space_group": "I-42m", "property": "band gap", "method": {"name": "HSE06, without phonons or spin–orbit coupling, but for the values that name the coupling", "program": "dft", "known_error": "We have no test on such crystals, and in our tests on other compounds of early transition metals HSE06 was usually wider than the measured gap, mostly an edge of absorption, by 0.4 to 1.0 eV."}, "notes": ["The change that spin–orbit coupling makes to the gap is from HSE06 made self-consistent with it.", "Coordinates of k are in the reciprocal axes of the conventional cell."], "structure": {"cell": {"a": 8.472, "c": 7.696}, "sites": [["Cs", "4c", 0, 0.5, 0], ["Tl", "2a", 0, 0, 0], ["V", "2b", 0, 0, 0.5], ["Se", "8i", 0.1513, 0.1513, 0.3189]], "relaxed_in": "r²SCAN+rVV10", "starting_structure": "a calculated one from the Open Quantum Materials Database"}, "values": {"band_gap_eV": 2.41, "gap_type": "indirect", "valence_top_at": "zone-boundary point k = (0.5, 0, 0.5)", "conduction_bottom_at": "zone-boundary point k = (1, 0, 0)", "least_direct_gap_eV": 2.45, "least_direct_gap_at": "zone-boundary point k = (0.5, 0, 0.5)", "band_gap_with_spin_orbit_eV": 2.39, "gap_type_with_spin_orbit": "indirect, but nearly direct", "least_direct_gap_with_spin_orbit_eV": 2.4}, "ground_state": {"method": "r²SCAN+rVV10", "program": "dft", "energy_above_hull_meV_per_atom": 33, "band_gap_eV": 1.77, "band_gap_with_spin_orbit_eV": 1.75, "magnetic_order": "none"}, "run_times": {"this_property": ["HSE06 single point with band energies, 2 runs (8 atoms, bands at 2 k-points): 20 s (3×3×3 k-mesh) and 31 s (32 k-points) on 16 vCPUs (Intel Xeon).", "HSE06+SOC single point with band energies (8 atoms, 3×3×3 k-mesh, bands at 2 k-points): 3.9 min on 16 vCPUs (Intel Xeon).", "Together these used 77 vCPU-minutes."]}}